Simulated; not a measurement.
{"film": "amorphous HfO₂", "guest": "Ba", "method": "Plane-wave PAW DFT in our DFT code, at Γ, in fixed periodic cells with one added atom of the guest. Many starts were proposed by a learned potential, and r²SCAN found every structure here, with a cutoff of 330 eV, coarse grids and a held total spin. Energies are single points at those structures, with a free spin and the program's search for lower electronic states, in r²SCAN, r²SCAN+rVV10 and PBEsol at 570 eV, and in HSE06 and DD-PBE0 at 510 eV. (The cutoffs are smooth, and the program's warnings quote their upper ends, 10% higher.) Another method may prefer another site, spin or path than r²SCAN's. DD-PBE0 is PBE0 with 1/ε∞ of exact exchange, here 0.23. A full shell with a wide gap was tested for a magnetic state only in r²SCAN. There is no spin–orbit coupling, and no thermal or zero-point term. A cell's highest filled and lowest empty Kohn–Sham levels are given where they lie at the guest, shifted for its images, which can put them outside the gap.", "cells": "The film is modelled by 6 periodic cells, with no surface, which were chosen from 12 for a low energy and a wide gap. First the learned potential PET-MAD-S 1.6 quenched them from the melt at a median rate of about 70 K/ps, with springs to keep hot anions from pairing. r²SCAN, in an earlier build of our DFT code, then aged each by keeping whichever of over 100 local disturbances lowered it, and r²SCAN+rVV10 relaxed it to zero stress. This record uses 4 of them.", "check_against_measurements": "We found no measured energy of solution or charge level to check these against. Ten ions' bonds in silica, two silicate glasses and As₂Se₃ were a mean of 3.7% from those in X-ray absorption, and mostly too long, which missed our mark of 3%. The measured ions have compensating charges nearby, which these lack, and six are in a glass of another composition.", "known_errors": "Cells scatter by a median 0.14 eV, and in 10 trials another seed's first search moved the stablest energy by a mean of 0.15 eV (each about 6% of a typical one), and at worst by 0.65 eV. In cells four times as large, 9 energies at charge +1 moved by a mean of 0.02 eV (about 1%), 16 at +2 by 0.10 eV (2%), and 10 at higher charges by 0.25 eV (5%), and at worst by 0.53 eV. About a tenth of charged sites have a potential that is centred away from the guest, and can be further off. VASP's r²SCAN, at the same structures, differed from 21 energies of solution by a mean of 0.04 eV (1.5%). A search twice as hard found a site over 0.1 eV lower for 16 of 81 charges, and ended that much higher for 3. Real films have rarer and deeper sites, and other defects, than a few small cells do, and their density may differ.", "film_alone": {"atoms_in_a_cell": {"Hf": 36, "O": 72}, "density_g_per_cm3": 9.71, "r²SCAN_permittivity_at_Γ_as_a_median_of_three_cells": {"static": 19.0, "optical": 4.43}, "gap_at_Γ_eV": {"r²SCAN": 4.46, "r²SCAN+rVV10": 4.43, "PBEsol": 3.91, "HSE06": 5.57, "DD-PBE0": 6.14}}, "definitions": "An energy of solution is that of moving one atom from its own crystal (bcc Ba, relaxed in each semilocal method on a dense mesh), or from the vacuum, to the lowest site found in a cell. Any electrons go to or from the middle of that method's gap. A real contact sets another Fermi level, and each eV higher adds the charge × 1 eV, so a negative energy needn't mean that the metal dissolves. A charge is the whole cell's, and needn't be the guest's oxidation state. Its images are corrected by Kumagai and Oba's scheme. Charges from 0 to +2 were tried. A learned potential relaxed over 100 starts in a cell, in its voids and its bonds, and at each charge r²SCAN relaxed the lowest few and some others. In cell 1 r²SCAN also started from low sites found there for Sr, Bi and Ca. In cell 2 r²SCAN also started from low sites found there for Tl, Pb and Bi. In cell 3 r²SCAN also started from low sites found there for Sr. In cell 4 r²SCAN also started from low sites found there for Pb, In and Sr. The guest replaces no atom, so a slow reaction with the film could end lower. A charge has values only if r²SCAN leaves no loose electron, hole or spin in the film in at least half of the cells, though the film's own bonds may take up or give a pair of electrons. A level under 0 or over the gap lies in a band. Two of the film's atoms count as bonded up to 0.33 Å over their covalent radii's sum, unless both are Si, Ge, B or P and they share two or more N, O or C neighbours. A bond is listed as broken or made only if their distance also changes by over 0.5 Å, and a metal's contacts with metals, Si or Ge aren't listed.", "stablest_charge_at_mid-gap": {"r²SCAN": "+2", "r²SCAN+rVV10": "+2", "PBEsol": "+2", "HSE06": "+2", "DD-PBE0": "+2"}, "its_mean_energy_of_solution_eV": {"from_its_crystal": {"r²SCAN": -3.08, "r²SCAN+rVV10": -3.56, "PBEsol": -3.18}, "from_the_free_atom": {"r²SCAN": -5.1, "r²SCAN+rVV10": -5.76, "PBEsol": -5.3, "HSE06": -4.85, "DD-PBE0": -4.85}}, "references'_moments_μB": {"an_atom_of_its_crystal": {"r²SCAN": 0.0, "r²SCAN+rVV10": 0.1, "PBEsol": 0.0}}, "methods_agree_on": {"the_sign_from_its_crystal": true, "the_sign_from_the_free_atom": true}, "by_charge": {"+2": {"mean_from_its_crystal_eV": {"r²SCAN": -3.08, "r²SCAN+rVV10": -3.56, "PBEsol": -3.18}, "mean_from_the_free_atom_eV": {"r²SCAN": -5.1, "r²SCAN+rVV10": -5.76, "PBEsol": -5.3, "HSE06": -4.85, "DD-PBE0": -4.85}, "r²SCAN_lowest_sites": {"cell 1": {"from_its_crystal_eV": -1.51, "charge_correction_in_that_eV": 0.57, "film's_bonds_changed": {"broken": {"Hf–O": 6}, "made": {"Hf–O": 8}}, "neighbours_Å": "O 2.50, O 2.59, O 2.60, O 2.62, O 2.72, O 2.73, O 2.95, O 3.05, O 3.05, Hf 3.08, O 3.29, O 3.34", "guest's_Bader_charge_e": 1.51, "cell's_moment_μB": 0, "atoms_within_3.6_Å_of_the_guest_xyz": "O -1.17 -1.93 1.07; O 1.93 -0.96 1.44; O 1.04 -0.82 -2.24; O 1.17 1.83 1.45; O 0.34 2.01 -1.80; O -2.61 0.77 -0.27; O -1.32 -2.05 -1.67; O 3.00 0.26 -0.50; O -0.90 2.90 0.29; Hf -1.72 2.11 -1.44; Hf 0.44 -1.88 2.51; O -1.81 1.21 2.47; O -1.94 0.10 -2.71; Hf 1.14 3.25 -0.28; Hf 2.79 -1.65 -1.37; Hf -0.88 -3.48 -0.28"}, "cell 2": {"from_its_crystal_eV": -2.8, "charge_correction_in_that_eV": 0.53, "film's_bonds_changed": {"broken": {"Hf–O": 27}, "made": {"Hf–O": 33}}, "neighbours_Å": "O 2.46, O 2.50, O 2.55, O 2.68, O 2.77, O 2.78, O 3.25, O 3.38", "guest's_Bader_charge_e": 1.56, "cell's_moment_μB": 0, "atoms_within_3.6_Å_of_the_guest_xyz": "O -2.07 0.41 -1.26; O 0.20 -2.15 1.27; O -0.28 -2.11 -1.41; O 1.78 0.16 -1.99; O 2.42 -1.35 0.05; O -0.84 0.43 2.62; O -2.53 1.64 1.21; O 2.57 2.16 0.38; Hf -2.14 2.40 -1.02; Hf 3.36 0.44 -0.39; Hf -0.63 2.53 2.21; O 2.93 0.16 1.79; O -0.84 3.36 0.35; Hf 2.08 -1.87 2.14; Hf 0.77 -1.50 -3.12"}, "cell 3": {"from_its_crystal_eV": -3.51, "charge_correction_in_that_eV": 0.53, "film's_bonds_changed": {"broken": {"Hf–O": 7}, "made": {"Hf–O": 7}}, "neighbours_Å": "O 2.52, O 2.63, O 2.71, O 2.71, O 2.79, O 2.80, O 3.01, O 3.19", "guest's_Bader_charge_e": 1.6, "cell's_moment_μB": 0, "atoms_within_3.6_Å_of_the_guest_xyz": "O 0.56 -2.41 0.48; O -1.87 -0.71 -1.70; O -1.97 -1.38 1.24; O 0.98 1.05 -2.30; O 0.45 2.70 0.53; O -1.44 1.05 2.17; O 1.10 1.07 2.59; O -1.37 2.34 -1.68; Hf 0.73 2.87 -1.60; Hf -0.25 -2.44 2.47; O 3.21 0.18 1.48; Hf 2.51 2.13 1.37; Hf -2.92 1.02 -1.81"}, "cell 4": {"from_its_crystal_eV": -4.51, "charge_correction_in_that_eV": 0.33, "film's_bonds_changed": {"broken": {"Hf–O": 16}, "made": {"Hf–O": 17}}, "neighbours_Å": "O 2.48, O 2.58, O 2.61, O 2.62, O 2.81, O 2.83, O 3.23, O 3.31", "guest's_Bader_charge_e": 1.62, "cell's_moment_μB": 0, "atoms_within_3.6_Å_of_the_guest_xyz": "O 2.37 -0.17 -0.69; O -1.43 2.10 0.49; O -0.57 -2.38 -0.90; O -0.88 0.76 -2.35; O -0.79 -1.90 1.90; O 1.47 2.35 0.57; O 1.74 -0.92 2.56; O -1.05 0.39 3.12; Hf 1.06 -2.81 1.86; Hf -1.94 -2.94 0.51; Hf 3.00 1.82 -0.70"}}}}, "charges_with_no_value": {"0": "In r²SCAN an electron lies in the film, away from the guest, in most or all of the cells.", "+1": "In r²SCAN an electron lies in the film, away from the guest, in most or all of the cells."}, "doubts": ["Some of these results are doubtful; see the notes after them."], "notes_on_the_results": {"doubts": ["At charge +2 in cell 2, the film ends 1.27 eV lower in r²SCAN once the guest is taken out again, and that gain isn't counted."]}, "run_times": ["the guest's starting places, by geometry alone, 4 runs: 6 to 9 s each on 4 vCPUs (AMD EPYC 9755).", "relaxations with a learned potential, and not DFT, 24 runs (109 atoms): 4 to 28 s each on one shared H100.", "relaxations at each charge, in r²SCAN at the searches' cutoff, in our DFT code, 4 runs (109 atoms): 33 to 47 s each on one H100.", "relaxations at each charge, in r²SCAN at the searches' cutoff, in our DFT code, 7 runs (109 atoms): 1 to 416 s each on 4 vCPUs (AMD EPYC 9755).", "relaxations of the film with the guest taken out, in r²SCAN at the searches' cutoff, in our DFT code, 8 runs (108 atoms): 83 to 548 s each on 4 vCPUs (AMD EPYC 9755, AMD EPYC 9845).", "single points in r²SCAN, with the search for lower states, in our DFT code, 8 runs (108 atoms): 118 to 308 s each on 8 vCPUs (AMD EPYC 9755).", "single points in r²SCAN, then r²SCAN+rVV10, then PBEsol, with the search for lower states, in our DFT code, 8 runs (108 to 109 atoms): 116 to 217 s each on 8 vCPUs (AMD EPYC, AMD EPYC 9755).", "single points in HSE06, then DD-PBE0, with the search for lower states, in our DFT code, 4 runs (108 atoms): 16 to 25 s each on one H200.", "single points in HSE06, then DD-PBE0, with the search for lower states, in our DFT code, 4 runs (109 atoms): 17 to 28 s each on one H100.", "the free atom in r²SCAN, in our DFT code (1 atoms): 441 s on 8 vCPUs (AMD EPYC).", "the free atom in r²SCAN+rVV10, in our DFT code (1 atoms): 303 s on 8 vCPUs (AMD EPYC).", "the free atom in PBEsol, in our DFT code (1 atoms): 15 s on 8 vCPUs (AMD EPYC).", "the free atom in HSE06, in our DFT code (1 atoms): 33 s on 8 vCPUs (AMD EPYC).", "the free atom in DD-PBE0, in our DFT code (1 atoms): 52 s on 8 vCPUs (AMD EPYC).", "the guest's own crystal, relaxed in r²SCAN, in our DFT code (1 atoms): 53 s on 8 vCPUs (AMD EPYC).", "the guest's own crystal, relaxed in r²SCAN+rVV10, in our DFT code (1 atoms): 241 s on 8 vCPUs (AMD EPYC).", "the guest's own crystal, relaxed in PBEsol, in our DFT code (1 atoms): 17 s on 8 vCPUs (AMD EPYC)."]}